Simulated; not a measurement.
{"material": "amorphous As₂₃Ga₂₃Ge₂₁Se₃₃", "nominal_atomic_percent": {"As": 23.0, "Ga": 23.0, "Ge": 21.0, "Se": 33.0}, "how_its_cells_were_made": "A learned potential (a NEP) cooled 6 melts of about 100 atoms (starting temperature 1200 K) at 0.7 K/ps, under 0.3 GPa, and another, PET-MAD, annealed them. VASP, in r²SCAN+rVV10 without spin, then relaxed each glass's atoms and volume at 0 K. The melts were cooled under a load, which was chosen to bring six trial glasses near their measured densities. So fast a quench leaves more disorder than a real glass has, and the composition may really crystallise or unmix.", "cell": "Number 4 of 6. One cell's values scatter about the glass's.", "atoms_in_the_cell": {"As": 23, "Ga": 23, "Ge": 21, "Se": 33}, "structure": {"method": "A learned potential's quench, last relaxed in r²SCAN+rVV10 by our DFT code.", "cubic_cell_side_angstrom": 13.657, "positions_angstrom": {"As": [[3.67, 5.98, 12.28], [12.41, 3.7, 12.79], [10.45, 6.18, 6.31], [5.85, 4.23, 4.06], [3.23, 12.78, 12.28], [4.69, 13.42, 5.49], [6.29, 2.26, 2.61], [4.21, 11.43, 6.8], [1.87, 2.54, 7.74], [5.35, 6.26, 10.53], [11.72, 11.62, 4.36], [3.13, 9.26, 10.03], [11.34, 7.2, 4.22], [3.88, 8.97, 1.18], [7.19, 13.09, 8.3], [5.02, 7.91, 4.9], [7.56, 9.9, 10.37], [9.87, 3.8, 3.8], [7.07, 8.93, 8.2], [11.48, 5.25, 2.67], [2.47, 4.69, 8.73], [4.93, 3.1, 0.7], [0.77, 2.57, 11.89]], "Ga": [[1.54, 10.93, 9.17], [10.84, 3.66, 10.86], [7.99, 5.41, 4.01], [3.44, 1.31, 9.1], [9.41, 7.1, 11.34], [3.79, 10.94, 2.58], [9.77, 10.61, 9.77], [6.94, 11.34, 0.51], [9.16, 0.19, 12.12], [0.17, 5.65, 8.84], [0.67, 11.25, 6.98], [2.04, 7.83, 11.83], [1.6, 9.24, 0.15], [9.95, 6.29, 1.1], [0.19, 2.26, 9.48], [1.31, 11.5, 13.05], [12.01, 1.7, 0.5], [0.18, 10.69, 3.41], [2.4, 0.04, 4.54], [0.56, 3.22, 3.41], [12.46, 12.59, 11.23], [5.11, 4.02, 9.34], [9.31, 11.83, 3.72]], "Ge": [[6.79, 6.12, 0.65], [4.83, 7.98, 8.74], [6.58, 13.26, 3.7], [5.7, 9.45, 13.14], [11.92, 10.67, 6.63], [1.98, 4.57, 11.14], [3.65, 7.13, 2.83], [6.58, 11.05, 7.0], [4.98, 5.17, 2.0], [11.69, 0.52, 5.01], [5.32, 0.93, 7.62], [3.81, 10.05, 4.84], [2.68, 2.01, 1.25], [1.13, 6.68, 2.62], [6.97, 7.46, 12.17], [6.29, 11.95, 10.3], [10.47, 0.73, 8.11], [11.3, 8.29, 7.31], [4.41, 10.79, 11.47], [8.6, 2.87, 1.9], [13.64, 6.48, 4.89]], "Se": [[0.01, 10.52, 11.02], [9.21, 0.39, 4.64], [0.14, 6.4, 11.14], [9.06, 10.99, 1.5], [10.32, 11.72, 11.86], [8.12, 6.53, 6.12], [1.36, 4.2, 1.38], [10.01, 11.78, 7.67], [9.69, 0.87, 0.81], [13.53, 8.86, 1.84], [9.01, 5.11, 10.2], [10.8, 7.75, 13.11], [6.28, 3.14, 7.47], [7.33, 10.68, 4.74], [3.89, 6.86, 6.8], [9.35, 1.67, 10.28], [12.81, 1.34, 2.79], [2.79, 2.26, 3.82], [8.06, 7.31, 2.35], [1.41, 9.63, 5.25], [4.4, 2.47, 10.98], [11.0, 8.53, 9.72], [12.14, 3.87, 8.74], [8.53, 4.41, 0.04], [2.23, 13.14, 10.13], [13.65, 7.5, 7.31], [13.13, 13.25, 13.39], [6.85, 13.21, 12.33], [1.75, 12.33, 2.53], [0.87, 13.54, 6.3], [5.15, 12.63, 1.61], [12.66, 0.1, 9.14], [13.43, 4.16, 5.44]]}}, "density": {"method": "The volume that VASP's r²SCAN+rVV10 gave after the learned potential's quench.", "known_error": "It was about 4% under the measured density in 32 chalcogenide glasses and films.", "g_per_cm3": 4.86}, "thermal_conductivity": {"method": "Calculated by the harmonic theory of Allen and Feldman, in r²SCAN+rVV10 without spin, by our plane-wave PAW DFT code. That relaxed the cell's atoms again at its volume, to 0.003 eV/Å, and found its force constants by perturbation theory, at 420 eV and Γ. They were interpolated to 4×4×4 wavevectors, with the long-ranged forces of the Born charges. A mode's diffusivity sums its couplings to the others by the heat flux, and we gave that sum's delta function a Gaussian's standard deviation of 0.51 meV, which is four spacings of the lower half of the modes. The modes have Bose–Einstein statistics, and the structure is frozen at every temperature. Anharmonicity, the long free paths of sound waves, any electrons' heat and a film's interfaces are left out.", "known_error": "It usually reads low, and it failed its check on changes. For about 35 chalcogenide glasses and films at room temperature, it gave a median of about 0.75 of the measured value, and 0.6 to 1.15 for eight in ten. Most bulk selenides read about 0.7, as did Ge₂Sb₂Te₅, the best-measured film, while one laboratory's films and two Te-rich glasses mostly read high. It followed the changes among bulk Ge–Ga–Se glasses, but among like tellurides it did worse than assuming none. Other temperatures are unchecked, and many such glasses soften or crystallise below 600 K.", "at_300_k_w_per_m_k": 0.219, "along_x_y_and_z_at_300_k_w_per_m_k": [0.225, 0.216, 0.218], "by_temperature_w_per_m_k": {"100 K": 0.189, "150 K": 0.206, "200 K": 0.213, "250 K": 0.217, "300 K": 0.219, "400 K": 0.222, "500 K": 0.223, "600 K": 0.223}}, "dielectric_response": {"method": "Perturbation theory in r²SCAN+rVV10 by our DFT code, on one shifted k-point, with the ions' part from the harmonic modes at Γ. One soft mode can dominate that part in a cell.", "known_error": "These weren't checked against measurements, and defect levels in a quenched cell's gap can inflate them. In 99 chalcogenide cells the electronic constant was a median 6% above that of a method in VASP, and the static one 9%. In this cell, the program warned that the k-points may be too few for this response.", "electronic_dielectric_constant": 10.8, "static_dielectric_constant": 16.8, "mean_born_charges_e": {"As": -0.77, "Ga": 2.31, "Ge": 1.59, "Se": -2.08}}, "run_times": ["r²SCAN+rVV10 relaxation, perturbation theory with a field and Allen–Feldman sums in our DFT code (100 atoms): 3,017 s on 16 vCPUs (AMD EPYC)."]}